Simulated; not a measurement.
{"formula": "TaV4Mo5", "space_group": "P4/mmm", "property": "optical response and colour of a metal", "method": {"name": "r²SCAN", "program": "dft", "known_error": "In our tests on 21 metals, its reflectance near 633 nm missed the measured one by 4 percentage points in the median, but by 19 to 28 in copper, TiN and AuAl₂, and in an earlier test by 38 in VN."}, "notes": ["The spectrum is that of independent particles, without local fields or spin–orbit coupling. The free electrons' damping isn't calculated, but taken as 0.1 eV. The transitions between bands are smeared by 0.1 eV, and their lifetimes, which would smooth peaks and dips, are left out.", "A reflectance is a flat surface's at normal incidence, and the colour is that of its mirror reflection in daylight. They and ε are means over polarisations. The film is free-standing and has that mean ε, and the sunlight is AM1.5G. The sphere is far smaller than the wavelength, and a value for a range is a mean over photon energy. The dip is the lowest clear local minimum from 390 to 750 nm, and its place is only rough.", "The lowest plasmon is taken as the first energy at which ε₁ rises through zero with an ε₂ under 2, or under 5 if that zero is sharp. The strongest peak of energy loss can lie far higher. Over 8 eV ε₁ often grazes zero, so the plasmon can be many eV wide, and another zero could have counted. Its energy hasn't been tested against measurement."], "values": {"unscreened_plasma_energy_of_free_electrons_eV": 7.44, "least_unscreened_plasma_energy_over_polarisations_eV": 6.95, "polarisation_of_plasmon_and_onset": "none, as they are those of the mean ε", "lowest_plasmon_eV": 11.12, "interband_onset_eV": null, "reflectance_percent": {"450 nm": 56, "550 nm": 59, "633 nm": 59, "650 nm": 59}, "permittivity_at_633_nm": {"ε1": -0.86, "ε2": 27}, "dip_in_reflectance": {"wavelength_nm": 430, "reflectance_percent": 55}, "interband_ε2": {"0.5 eV": 58, "0.75 eV": 33, "1 eV": 30, "1.25 eV": 29, "1.5 eV": 29, "2 eV": 26, "3 eV": 23, "5 eV": 15}, "plasmonic_quality_−ε1/ε2_at_633_nm": 0.03, "colour_CIELAB": {"L*": 81, "a*": -2, "b*": 3, "C*": 3}, "sunlight_absorbed_by_an_opaque_piece_percent": 33, "daylight_through_a_10_nm_film_percent": 15, "width_of_hyperbolic_range_eV": 0.0, "absorption_of_a_small_sphere_in_water_um2_per_um3": {"400 to 700 nm": 10, "700 to 1350 nm": 4.1}, "mean_interband_ε2_from_800_to_2500_nm": 34}, "structure": {"cell": {"a": 3.094, "c": 15.442}, "sites": [["Ta", "1a", 0, 0, 0], ["V", "2g", 0, 0, 0.2048], ["V", "2g", 0, 0, 0.4018], ["Mo", "1d", 0.5, 0.5, 0.5], ["Mo", "2h", 0.5, 0.5, 0.1077], ["Mo", "2h", 0.5, 0.5, 0.304]], "relaxed_in": "r²SCAN", "starting_structure": "a calculated one from the Alexandria database"}, "ground_state": {"method": "r²SCAN", "program": "dft", "energy_above_hull_meV_per_atom": 26, "magnetic_order": "none"}, "notes_on_the_results": {"notes": ["The free electrons' plasma energy is 7.44 eV (7.7 across c and 7.0 along c). The mean ε₁ first rises through zero at 2.08 eV, but with an ε₂ of 27 that is too damped to count as a plasmon. The lowest zero that is sharp, or has little loss, is the plasmon at 11.12 eV.", "The mean ε₂ of the transitions between bands is already over 1 at 0.3 eV, the lowest energy that is looked at, so no onset is given. A clear window, in which it stays under 1 just above the plasmon, is looked for only where the plasmon lies under 5 eV.", "The absorption of a small sphere of it in water has no strong, clear peak between 0.5 and 5 eV, but rises to 27 μm² per μm³ by 5 eV. The sphere's plasmon needs ε₁ near −3.5 and a small ε₂.", "From 2.05 eV to 2.25 eV, ε₁ is negative for one polarisation and positive for another, and that is the widest of several such stretches. But to count as hyperbolic it has to be larger in size than ε₂ in both, and no such range is 0.05 eV wide. Within that stretch it comes nearest at 2.16 eV, where ε is 0.52 + 28i across c and −0.58 + 28i along c."]}, "run_times": {"this_property": ["r²SCAN single point with independent-particle optics (10 atoms, 392 k-points, 166 bands, k·p interpolation between the k-points): 2.9 min on 4 vCPUs (AMD EPYC)."]}}